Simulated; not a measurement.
{"formula": "La3PdPt3", "space_group": "Imm2", "property": "Bader charges", "method": {"name": "r²SCAN, with Bader's analysis of the density", "program": "our DFT code", "known_error": "In our tests on over 100 crystals, our DFT code's and VASP's mean charges of an element differed by 0.01 e in the median, and by about 0.3 e at most, in perchlorates, where our DFT code's match a calculation with all the electrons."}, "notes": ["Sites are numbered by element in the order of the structure's list, and are given only where an element's atoms differ by 0.05 e or more.", "A Bader charge is not an oxidation state: in a salt it's usually smaller, and in an alloy it also counts how the atoms share the space.", "Our own script averages the atoms' charges, and gives any maximum of the density on a bond between two like atoms of a non-metal or metalloid to those atoms.", "Electrons between the atoms, as in an electride, count as an atom's unless the density has a maximum there.", "The values leave out spin–orbit coupling."], "values": {"mean_charges_e": {"La": 1.56, "Pd": -0.78, "Pt": -1.31}, "charges_of_unlike_sites_e": {"La1": 1.52, "La2": 1.5, "La3": 1.67, "Pt1": -1.35, "Pt2": -1.41, "Pt3": -1.16}, "mean_basin_volumes_Å3": {"La": 21.6, "Pd": 23.2, "Pt": 27.5}}, "structure": {"cell": {"a": 4.021, "b": 4.259, "c": 19.925}, "sites": [["La", "2a", 0, 0, 0], ["La", "2a", 0, 0, 0.3683], ["La", "2b", 0, 0.5, 0.1804], ["Pd", "2b", 0, 0.5, 0.7521], ["Pt", "2a", 0, 0, 0.5253], ["Pt", "2a", 0, 0, 0.8429], ["Pt", "2b", 0, 0.5, 0.6194]], "relaxed_in": "r²SCAN", "starting_structure": "a calculated one from the Alexandria database"}, "ground_state": {"method": "r²SCAN", "program": "our DFT code", "energy_above_hull_meV_per_atom": 33, "magnetic_order": "none"}, "run_times": {"this_property": ["Our DFT code, r²SCAN single point with Bader charges (7 atoms, 560 k-points): 31 s on 4 vCPUs (AMD EPYC)."]}}